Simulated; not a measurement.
{"formula": "CaH4P2O8", "space_group": "P-1", "property": "electronic permittivity and Born charges", "method": {"name": "HSE06 perturbation theory, with the ions held, on the structure from r²SCAN", "program": "dft", "known_error": "In our tests of HSE06 on 19 crystals without moments, the electronic permittivity was typically 2% from the measured one, and at worst 35% too low, but no tested crystal was molecular or hydrogen-bonded."}, "notes": ["The indices and the reflectance, at normal incidence, hold well below the gap and above the vibrations, and the polarisability is by Clausius and Mossotti's relation. A single permittivity is a mean over directions, and the single index and the reflectance follow from the mean electronic permittivity. The principal indices are listed lowest first, and the birefringence is their spread.", "Tensors have x along a and y in the plane of a and b, and a Born tensor is that of the atom at its site's listed position, with a row for each direction of the field. An element's sites are numbered in the structure's order.", "The remaining notes are on the crystal's structure and ground state.", "The gap in r²SCAN is typically 20 to 30% too narrow, by our tests."], "caution": "Some of these results are doubtful; see the notes after them.", "values": {"electronic_permittivity": 2.46, "refractive_index": 1.57, "principal_refractive_indices": [1.536, 1.571, 1.599], "birefringence": 0.063, "reflectance_below_the_gap": 0.049, "electronic_polarisability_Å3_per_formula_unit": 11.7, "electronic_permittivity_tensor": [[2.46, 0.03, -0.01], [0.03, 2.43, 0.09], [-0.01, 0.09, 2.5]], "born_charges_e": [{"site": "Ca", "mean": 2.51, "tensor": [[2.68, -0.01, -0.04], [0.01, 2.36, 0.05], [0.05, 0.04, 2.51]]}, {"site": "H1", "mean": 1.13, "tensor": [[0.6, 0.39, 0.55], [0.48, 1.05, 0.89], [0.88, 1.18, 1.75]]}, {"site": "H2", "mean": 1.12, "tensor": [[0.32, 0.62, 0.24], [0.15, 2.27, 0.81], [0.09, 1.15, 0.77]]}, {"site": "H3", "mean": 0.62, "tensor": [[0.69, 0.01, 0.35], [-0.08, 0.43, -0.07], [0.31, 0.05, 0.74]]}, {"site": "H4", "mean": 0.77, "tensor": [[0.47, -0.13, -0.2], [-0.18, 0.76, 0.6], [-0.2, 0.44, 1.07]]}, {"site": "H5", "mean": 0.78, "tensor": [[1.33, 0.34, -0.33], [0.46, 0.56, -0.15], [-0.56, -0.22, 0.45]]}, {"site": "P1", "mean": 3.47, "tensor": [[3.33, 0.02, -0.03], [0.17, 3.39, 0.14], [0.02, -0.15, 3.7]]}, {"site": "P2", "mean": 3.27, "tensor": [[3.25, -0.19, -0.22], [-0.12, 3.12, 0.03], [-0.16, 0.18, 3.43]]}, {"site": "O1", "mean": -1.33, "tensor": [[-1.35, 0.47, -0.16], [0.44, -1.6, 0.01], [-0.21, 0.04, -1.03]]}, {"site": "O2", "mean": -1.62, "tensor": [[-1.59, -0.38, 0.32], [-0.44, -1.91, 0.3], [0.3, 0.34, -1.37]]}, {"site": "O3", "mean": -1.78, "tensor": [[-1.53, -0.27, 0.18], [-0.36, -1.28, -0.52], [0.17, -0.54, -2.52]]}, {"site": "O4", "mean": -1.63, "tensor": [[-1.98, 0.42, -0.16], [0.49, -1.36, -0.23], [-0.11, -0.17, -1.55]]}, {"site": "O5", "mean": -1.4, "tensor": [[-1.34, -0.26, 0.08], [-0.37, -1.47, -0.52], [-0.02, -0.51, -1.4]]}, {"site": "O6", "mean": -1.44, "tensor": [[-1.4, -0.26, 0.11], [-0.26, -1.2, 0.52], [0.21, 0.44, -1.72]]}, {"site": "O7", "mean": -1.75, "tensor": [[-1.57, -0.37, -0.62], [-0.23, -2.02, -0.53], [-0.64, -0.62, -1.67]]}, {"site": "O8", "mean": -1.59, "tensor": [[-1.44, 0.11, 0.32], [0.16, -1.43, -0.48], [0.36, -0.48, -1.9]]}]}, "measured": ["Measured: refractive index 1.602 (triclinic, single crystal, at 610 nm, greatest principal value).", "Measured: refractive index 1.58 (triclinic, at 589 nm, middle principal value)."], "structure": {"cell": {"a": 5.551, "b": 7.545, "c": 8.225, "alpha": 110.09, "beta": 109.1, "gamma": 93.41}, "sites": [["Ca", "2i", 0.1872, 0.8133, 0.4177], ["H", "1a", 0, 0, 0], ["H", "1h", 0.5, 0.5, 0.5], ["H", "2i", 0.1434, 0.6242, 0.7705], ["H", "2i", 0.2384, 0.4834, 0.0087], ["H", "2i", 0.4124, 0.1766, 0.0629], ["P", "2i", 0.1725, 0.2345, 0.3116], ["P", "2i", 0.4833, 0.2429, 0.8418], ["O", "2i", 0.0346, 0.4159, 0.3218], ["O", "2i", 0.0416, 0.1023, 0.3725], ["O", "2i", 0.1623, 0.1376, 0.1111], ["O", "2i", 0.2338, 0.3194, 0.8141], ["O", "2i", 0.2784, 0.6032, 0.1227], ["O", "2i", 0.4353, 0.7887, 0.968], ["O", "2i", 0.4561, 0.3286, 0.4423], ["O", "2i", 0.4886, 0.073, 0.6814]], "relaxed_in": "r²SCAN", "starting_structure": "a calculated one from the Materials Project"}, "ground_state": {"method": "r²SCAN", "program": "dft", "energy_above_hull_meV_per_atom": 0, "magnetic_order": "none"}, "notes_on_the_results": {"notes": ["The structure's stability wasn't tested in HSE06. In r²SCAN a vibration at Γ is imaginary, at 662i cm⁻¹.", "The remaining notes are on the crystal's structure and ground state.", "Learned potentials relaxed some other structures of this formula and put them higher, and DFT didn't calculate them, so one may still be lower."]}, "run_times": {"this_property": ["HSE06 single point (30 atoms, 12 k-points): 15 s on 16 vCPUs (AMD EPYC).", "HSE06 DFPT permittivity and Born charges with their ground state (30 atoms, 12 k-points, further k-points of its own for the field's response): 1.8 min on 16 vCPUs (AMD EPYC).", "Together these used 33 vCPU-minutes."]}}